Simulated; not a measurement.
{"formula": "BiPt2Te2", "space_group": "P6_3/mmc", "property": "optical response and colour of a metal", "method": {"name": "r²SCAN+rVV10", "program": "dft", "known_error": "In our tests on 21 metals, its reflectance near 633 nm missed the measured one by 4 percentage points in the median, but by 19 to 28 in copper, TiN and AuAl₂, and in an earlier test by 38 in VN."}, "notes": ["The spectrum is that of independent particles, without local fields or spin–orbit coupling. The free electrons' damping isn't calculated, but taken as 0.1 eV. The transitions between bands are smeared by 0.1 eV, and their lifetimes, which would smooth peaks and dips, are left out.", "A reflectance is a flat surface's at normal incidence, and the colour is that of its mirror reflection in daylight. They and ε are means over polarisations. The film is free-standing and has that mean ε, and the sunlight is AM1.5G. The sphere is far smaller than the wavelength, and a value for a range is a mean over photon energy.", "Local fields would change ε most for light polarised perpendicular to its layers.", "The lowest plasmon is taken as the first energy at which ε₁ rises through zero with an ε₂ under 2, or under 5 if that zero is sharp. The strongest peak of energy loss can lie far higher. Over 8 eV ε₁ often grazes zero, so the plasmon can be many eV wide, and another zero could have counted. Its energy hasn't been tested against measurement."], "values": {"unscreened_plasma_energy_of_free_electrons_eV": 4.15, "least_unscreened_plasma_energy_over_polarisations_eV": 3.83, "polarisation_of_plasmon_and_onset": "across c", "lowest_plasmon_eV": 18.42, "interband_onset_eV": null, "reflectance_percent": {"450 nm": 58, "550 nm": 56, "633 nm": 58, "650 nm": 57}, "permittivity_at_633_nm": {"ε1": -4.2, "ε2": 23}, "interband_ε2": {"0.5 eV": 61, "0.75 eV": 71, "1 eV": 65, "1.25 eV": 32, "1.5 eV": 23, "2 eV": 22, "3 eV": 12, "5 eV": 6.7}, "plasmonic_quality_−ε1/ε2_at_633_nm": 0.18, "colour_CIELAB": {"L*": 80, "a*": 2, "b*": 0, "C*": 2}, "sunlight_absorbed_by_an_opaque_piece_percent": 36, "daylight_through_a_10_nm_film_percent": 24, "width_of_hyperbolic_range_eV": 0.0, "absorption_of_a_small_sphere_in_water_um2_per_um3": {"400 to 700 nm": 16, "700 to 1350 nm": 4.9}, "mean_interband_ε2_from_800_to_2500_nm": 52}, "structure": {"cell": {"a": 4.179, "c": 15.913}, "sites": [["Bi", "2c", "1/3", "2/3", 0.25], ["Pt", "4e", 0, 0, 0.1564], ["Te", "4f", "1/3", "2/3", 0.581]], "relaxed_in": "r²SCAN+rVV10", "starting_structure": "a calculated one from the Alexandria database"}, "ground_state": {"method": "r²SCAN+rVV10", "program": "dft", "energy_above_hull_meV_per_atom": 53, "magnetic_order": "none"}, "notes_on_the_results": {"notes": ["The free electrons' plasma energy is 4.15 eV (4.3 across c and 3.8 along c). The plasmon is given for light polarised across c, where the crystal conducts best. That polarisation's ε₁ first rises through zero at 0.58 eV, but with an ε₂ of 67 that is too damped to count as a plasmon. The lowest zero that is sharp, or has little loss, is the plasmon at 18.42 eV.", "Up to 8 eV, the mean ε₂ of the transitions between bands has a local peak of 77 at 0.8 eV. For light polarised across c, the ε₂ of the transitions between bands is already over 1 at 0.3 eV, the lowest energy that is looked at, so no onset is given. A clear window, in which it stays under 1 just above the plasmon, is looked for only where the plasmon lies under 5 eV.", "At 633 nm, by axis, ε is −6.1 + 27i across c and −0.32 + 16i along c. Depending on the polarisation, it reflects 63% across c and 50% along c, a contrast of 13 points.", "The absorption of a small sphere of it in water has no strong, clear peak between 0.5 and 5 eV, but rises to 77 μm² per μm³ by 5 eV. The sphere's plasmon needs ε₁ near −3.5 and a small ε₂.", "From 2.18 eV to 2.78 eV, ε₁ is negative for one polarisation and positive for another, and that is the widest of several such stretches. But to count as hyperbolic it has to be larger in size than ε₂ in both, and no such range is 0.05 eV wide. Within that stretch it comes nearest at 2.40 eV, where ε is −8.2 + 17i across c and 5.6 + 13i along c."]}, "run_times": {"this_property": ["r²SCAN+rVV10 single point with independent-particle optics (10 atoms, 363 k-points, 173 bands, k·p interpolation between the k-points): 2.2 min on 4 vCPUs (AMD EPYC)."]}}